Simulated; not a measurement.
{"formula": "MgNi2IrO6", "space_group": "R3", "property": "lattice thermal conductivity", "of": {"temperature_K": 600}, "method": {"name": "the phonons' Boltzmann equation with three-phonon, four-phonon and isotope scattering but none by spins, and wave-like tunnelling between branches, on forces from r²SCAN+U", "program": "The DFT code, phono3py 4.13 and FourPhonon 1.3, with our own scripts for the force constants", "known_error": "In our test of r²SCAN near 300 K on 44 crystals that are bonded in three dimensions, it lay typically 13% above single crystals' measured values and 50% above polycrystals', and one in ten was off by a factor of 2. None of those was a metal or a magnet, or held hydrogen."}, "notes": ["The crystal is taken as perfectly ordered, and any mixing of its elements on one kind of site, as in a solid solution, would usually lower the conductivity, and greatly if their masses differ widely.", "The conductivity is a mean over directions, for the perfect lattice as it is at 0 K, whether or not that survives to this temperature.", "The force constants were fitted to the forces in 142 randomly displaced supercells, with Born charges found by perturbation theory with PBEsol+U, on the crystal as relaxed in that, with a U of 2.5 eV on Ir and 6.2 eV on Ni.", "The forces are those of the ferrimagnetic state that was calculated, at 0 K. Heat that the spins carry is left out, and so is their scattering of phonons. That scattering would lower the lattice's part, above all where the spins are disordered. In our test at 300 K, MnF₂, MnO and MnTe, and NiO and Fe₂O₃ with a U, came out at 0.7 to 1.4 times their measured conductivities, but Cr₂O₃ at 3.4 times.", "The strongest bonds set the cubic forces' share, which says little of a loosely held atom.", "The carriers' medians are weighted by the heat that each mode carries, and that of the free path needn't be the product of the other two. These medians follow whichever modes still carry the heat, so more scattering can raise them.", "Branches are counted from the lowest at each wavevector.", "The phonons' mesh has 1,089 wavevectors, and a listed mode's share of the heat is that of all its equivalent wavevectors together. The modes nearest Γ also stand for the longer waves that the mesh misses, so their shares, and those of the lowest frequencies, depend on the mesh.", "Tunnelling between branches is in the conductivity, and is left out of the shares of the heat and of the medians.", "An element's sites are numbered in the order in which the structure lists them.", "The heat capacity and the diffusivity too are the vibrations' alone.", "Wavevectors q are in the reciprocal axes of the conventional cell.", "The values leave out spin–orbit coupling.", "The remaining notes are on the crystal's structure and ground state.", "The ground state's two gaps alone don't show whether spin–orbit coupling has inverted the bands.", "With spin–orbit coupling a gap in r²SCAN+U is usually too narrow, unless the bands are inverted, so it needn't be nearer the real one than the gap without.", "The magnetic orders were compared without spin–orbit coupling, which is strong on Ir, and can change which is lowest.", "r²SCAN+U can choose the wrong magnetic order, or give one to a crystal that really has none."], "caution": "The crystal's structure or ground state is in some doubt; see the notes after the results.", "values": {"conductivity_W_per_m_K": 5.0, "conductivity_by_axis_W_per_m_K": {"a": 5.0, "b": 5.0, "c": 5.0}, "isotopically_pure_conductivity_W_per_m_K": 5.0, "conductivity_in_100_nm_grains_W_per_m_K": 3.6, "conductivity_by_axis_within_one_100_nm_grain_W_per_m_K": {"a": 3.6, "b": 3.6, "c": 3.5}, "frequency_below_which_heat_is_carried_in_100_nm_grains_cm-1": {"50%": 86, "90%": 149}, "percent_of_heat_by_the_lowest_three_branches_in_100_nm_grains": 90, "lattice_thermal_diffusivity_mm2_per_s": 1.3, "isochoric_heat_capacity_MJ_per_m3_K": 3.76, "heat_carriers": {"median_free_path_nm": 25, "median_speed_km_per_s": 3.3, "median_lifetime_ps": 7.1, "percent_of_heat_capacity_that_carries_half_the_heat": 0.64}, "frequency_below_which_heat_is_carried_cm-1": {"50%": 69, "90%": 131}, "percent_of_heat_by_frequency_cm-1": {"0 to 25": 4, "25 to 50": 29, "50 to 75": 21, "75 to 100": 18, "100 to 125": 16, "125 to 150": 4, "150 to 175": 0, "175 to 200": 1, "200 to 225": 1, "over 225": 4}, "percent_of_heat_by_branch": {"1": 29, "2": 32, "3": 33, "4": 0, "5": 1, "6": 1, "7 to 30": 5}, "modes_that_carry_the_most_heat": [{"branch": 3, "at": "q = (1/11, 0, 0)", "equivalent_wavevectors": 6, "frequency_cm-1": 44, "speed_km_per_s": 6.3, "lifetime_ps": 24, "percent_of_heat": 7.3}, {"branch": 3, "at": "q = (0, 0, 1/3)", "equivalent_wavevectors": 2, "frequency_cm-1": 49, "speed_km_per_s": 5.9, "lifetime_ps": 38, "percent_of_heat": 4.7}, {"branch": 1, "at": "q = (1/11, 0, 0)", "equivalent_wavevectors": 6, "frequency_cm-1": 23, "speed_km_per_s": 3.4, "lifetime_ps": 46, "percent_of_heat": 4.2}, {"branch": 1, "at": "q = (0, 1/11, 1/3)", "equivalent_wavevectors": 6, "frequency_cm-1": 36, "speed_km_per_s": 3.3, "lifetime_ps": 43, "percent_of_heat": 3.8}, {"branch": 3, "at": "q = (1/11, 0, 1/3)", "equivalent_wavevectors": 6, "frequency_cm-1": 66, "speed_km_per_s": 5.9, "lifetime_ps": 9.6, "percent_of_heat": 2.6}, {"branch": 2, "at": "q = (1/11, 0, 0)", "equivalent_wavevectors": 6, "frequency_cm-1": 26, "speed_km_per_s": 3.6, "lifetime_ps": 25, "percent_of_heat": 2.6}, {"branch": 2, "at": "q = (1/11, 0, 1/3)", "equivalent_wavevectors": 6, "frequency_cm-1": 36, "speed_km_per_s": 3.4, "lifetime_ps": 23, "percent_of_heat": 2.1}, {"branch": 3, "at": "q = (1/11, 1/11, 0)", "equivalent_wavevectors": 6, "frequency_cm-1": 75, "speed_km_per_s": 5.9, "lifetime_ps": 9.2, "percent_of_heat": 2.0}], "heat_capacity_weighted_anharmonic_linewidth_percent_of_frequency": 3.1, "cubic_forces_at_classical_thermal_displacements_percent_of_harmonic": 21, "four_phonon_percent_of_heat_carrying_phonons_scattering": 6, "tunnelling_percent_of_conductivity": 7}, "structure": {"cell": {"a": 5.07, "c": 13.724}, "sites": [["Mg", "3a", 0, 0, 0], ["Ni", "3a", 0, 0, 0.2034], ["Ni", "3a", 0, 0, 0.7083], ["Ir", "3a", 0, 0, 0.5094], ["O", "9b", 0.0074, 0.3596, 0.7725], ["O", "9b", 0.0379, 0.6679, 0.2681]], "relaxed_in": "r²SCAN+U (U = 2.4 eV on Ni)", "starting_structure": "a calculated one from the Alexandria database"}, "ground_state": {"method": "r²SCAN+U", "program": "dft", "energy_above_hull_meV_per_atom": 37, "magnetic_order": "ferrimagnetic"}, "notes_on_the_results": {"notes": ["The conductivity would be 6% higher without four-phonon scattering, and unchanged in the relaxation-time approximation.", "Our own correction for the longest sound waves, which phono3py's mesh samples poorly, gives 13% of the conductivity.", "The grains' walls are taken to scatter every phonon. The conductivity in grains includes 0.33 W/(m K) of tunnelling, which was calculated again with the walls' scattering added to the modes' widths. The values by axis within one grain include tunnelling.", "Tunnelling isn't calculated again for the mean values without four-phonon scattering and with one isotope of each element, but is held at 0.33 W/(m K).", "By the fitted force constants, the lowest optical mode at Γ is 176 cm⁻¹, moving the atoms mostly along c, with 72% of its kinetic energy on Ni (66% on Ni1) and 20% on Ir; and the lowest mode of the waves that double the cell, at q = (0, 0, 3/2), is 101 cm⁻¹, moving the atoms mostly perpendicular to c, with 61% of its kinetic energy on Ir, 21% on Ni (17% on Ni1) and 18% on O (11% on O1). A mode can be low because its atoms are heavy, so these shares needn't show which atom is held most loosely.", "A separate calculation of its harmonic spectrum, by frozen waves, found no imaginary mode at its own wavevectors.", "The remaining notes are on the crystal's structure and ground state.", "The crystal has moments on Ir, which has no U, and in our tests on such compounds the gap in r²SCAN+U was typically a third of HSE06's."]}, "run_times": {"this_property": ["Drawing of randomly displaced supercells: 3 s on 4 vCPUs (AMD EPYC).", "r²SCAN+U single point, 146 runs (spin-polarised): from 20 s (30 atoms, 60 k-points) to 2.1 min (50 atoms, 98 k-points) on 16 vCPUs (AMD EPYC), summing to 2.2 h.", "PBEsol+U single point, 14 runs (10 atoms, spin-polarised): from 7 s (98 k-points) to 23 s (8×8×8 k-mesh) on 4 vCPUs (AMD EPYC), summing to 3.3 min.", "PBEsol+U search for the lowest filling of the orbitals, 2 runs (10 atoms, 3×3×3 k-mesh, spin-polarised, light settings): 6 to 15 s each on 4 vCPUs (AMD EPYC).", "PBEsol+U relaxation (10 atoms, 6×6×6 k-mesh, spin-polarised, 5 steps): 13 s on 16 vCPUs (AMD EPYC).", "PBEsol+U single point with band energies, 2 runs (10 atoms, 432 k-points, spin-polarised): 12 s (bands at 84 k-points) and 16 s (bands at 248 k-points) on 16 vCPUs (AMD EPYC).", "PBEsol+U single point with band energies (10 atoms, 432 k-points, bands at 30 k-points, spin-polarised): 19 s on 4 vCPUs (AMD EPYC).", "PBEsol+U DFPT permittivity and Born charges with their ground state (10 atoms, 432 k-points, further k-points of its own for the field's response, spin-polarised): 57 s on 16 vCPUs (AMD EPYC).", "phono3py and FourPhonon, phonon Boltzmann transport with three-phonon scattering and randomly sampled four-phonon processes, after a fit of force constants to given forces (10 atoms, 1,089 three-phonon q-points): 3.4 min on 16 vCPUs (Intel Xeon).", "Together these used 36 vCPU-hours."]}}